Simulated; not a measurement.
{"formula": "AgInO2", "space_group": "P6_3/mmc", "property": "dielectric response", "method": {"name": "r²SCAN perturbation theory, at 0 K", "program": "dft", "known_error": "In our tests against measurements, in r²SCAN, electronic permittivities over 5, in transition metals' compounds, were typically 16% too high (12 crystals), and static ones under 20 in those compounds were 13% off (10, mostly measured at room temperature)."}, "notes": ["In our tests on crystals that have gaps under 1.5 eV and no Pb or Bi, the electronic permittivity was up to 40% off.", "The indices and the reflectance, at normal incidence, hold well below the gap and above the vibrations, and the polarisability is by Clausius and Mossotti's relation. A single permittivity is a mean over directions, and the single index and the reflectance follow from the mean electronic permittivity. The principal indices are listed lowest first, and the birefringence is their spread.", "Tensors have x along a and y in the plane of a and b, and a Born tensor is that of the atom at its site's listed position, with a row for each direction of the field.", "The listed frequencies are harmonic, at Γ and transverse, with each degenerate set given once. Stability away from Γ wasn't calculated.", "The remaining notes are on the crystal's structure and ground state.", "r²SCAN puts Cu's and Ag's filled d levels too high, so such a compound's gap is typically 0.8 to 1.5 eV too narrow, and can close."], "structure": {"cell": {"a": 3.284, "c": 12.634}, "sites": [["Ag", "2c", "1/3", "2/3", 0.25], ["In", "2a", 0, 0, 0], ["O", "4f", "1/3", "2/3", 0.085]], "relaxed_in": "r²SCAN", "starting_structure": "a calculated one from the Open Quantum Materials Database"}, "values": {"static_permittivity": 8.47, "electronic_permittivity": 5.08, "ionic_permittivity": 3.39, "refractive_index": 2.25, "principal_refractive_indices": [2.205, 2.278, 2.278], "birefringence": 0.073, "reflectance_below_the_gap": 0.149, "electronic_polarisability_Å3_per_formula_unit": 8.12, "static_permittivity_tensor": [[9.0, 0, 0], [0, 9.0, 0], [0, 0, 7.4]], "electronic_permittivity_tensor": [[5.19, 0, 0], [0, 5.19, 0], [0, 0, 4.86]], "born_charges_e": [{"site": "Ag", "mean": 0.99, "tensor": [[0.5, 0, 0], [0, 0.5, 0], [0, 0, 1.99]]}, {"site": "In", "mean": 3.24, "tensor": [[3.49, 0, 0], [0, 3.49, 0], [0, 0, 2.73]]}, {"site": "O", "mean": -2.12, "tensor": [[-1.99, 0, 0], [0, -1.99, 0], [0, 0, -2.36]]}], "infrared_active_frequencies_cm-1": [81, 239, 364, 523], "permittivity_that_each_adds": [0.01, 0.04, 2.53, 0.8], "other_optical_frequencies_cm-1": [25, 61, 158, 172, 341, 351, 357, 606, 612, 648], "highest_polar_longitudinal_frequency_cm-1": 640}, "measured": ["Measured on InAgO2 (3-layer polytype, R-3m): highest zone-centre phonon 614 cm⁻¹ (powder, Raman)."], "ground_state": {"method": "r²SCAN", "program": "dft", "energy_above_hull_meV_per_atom": 0, "magnetic_order": "none"}, "notes_on_the_results": {"notes": ["Of the 3.39 that the ions add to the mean permittivity, 2.53 comes from the vibration at 364 cm⁻¹ (kinetic energy 81% O and 18% In) and 0.80 from that at 523 cm⁻¹ (87% O). The polar vibrations' mean frequency, weighted by what each adds and taken over inverse squares, is 389 cm⁻¹. That leaves out those under 364 cm⁻¹, which together add only 0.06.", "The lowest optical vibration's kinetic energy is 79% In and 21% O, and the highest one's 93% O.", "The structure's symmetry forbids piezoelectricity."]}, "run_times": {"this_property": ["r²SCAN DFPT Γ-point phonons, permittivity and Born charges with their ground state (8 atoms, 192 k-points, 256-point k-mesh for the field's response in a reduced basis): 2.4 min on 16 vCPUs (Intel Xeon)."]}}